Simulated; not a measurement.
{"material": "amorphous Hf₀.₆Sc₀.₄O₁.₈ on Ge", "family": "amorphous insulators on silicon, germanium and other cubic channels", "design": {"channel": "Ge", "host": "Hf", "guest": "Sc", "share": 0.4, "nitrogen": 0}, "what": "one cell of amorphous Hf₀.₆Sc₀.₄O₁.₈", "formula": "Hf21Sc14O63", "method": "Quenched from the melt with the learned potential PET-MAD, which also gave the vibrations, and relaxed with its cell in r²SCAN (our DFT code). The gap with vibrations is from one snapshot, so its difference from the gap at rest is noisy. A gap is at Γ. It passes over one filled level for every 20 anions, and up to as many empty ones that are spread over fewer than ten atoms. The optical permittivity is from r²SCAN in VASP.", "check_against_measurements": {"summary": "This method failed its check, against internal photoemission from one group on 12 channels and photoemission from seven groups on silicon. Between channels, a change in the insulator's conduction edge over the channel's valence edge was 0.68 eV off (root mean square), where 0.5 was allowed and predicting no change gives 0.70. A change of insulator was 0.69 eV off for electrons, against 0.64, and 0.87 for holes, against 0.92. Without silica, both were about twice as far off as predicting no change. Against internal photoemission, the conduction edges of insulators other than silica lay 0.5 eV too low on silicon, on average, and 0.5 eV too high on germanium. Barriers for holes were 0.7 eV too high on average, and Al₂O₃'s and HfO₂'s on silicon 0.9 to 2.3 eV too high. Nine of the alloy channels weren't compared, SiGe among them. The channel's gap, which the barrier for electrons subtracts, is unchecked, as are the density, the permittivity and the bonds.", "properties": {}}, "caveats": ["By our own rule, a cell is partly crystallised if its cations' strongest Bragg peak is over half a perfect crystal's. Glassy ones have 0.15 to 0.4 of it, and some lie between.", "The hybrid's gaps of these glasses can miss those of real films by about 2 eV either way. Silica's is 9.9 eV against a measured 8.9 (Afanas'ev and Stesmans, 2000)."], "quench_ps": 13.8, "partly_crystallised": false, "density_g_cm3": 6.873, "optical_permittivity_zz": 3.986, "gap_ev": {"r2scan": 4.589, "hse06": 5.758, "dielectric_dependent_pbe0": 6.531, "dielectric_dependent_pbe0_with_vibrations": 6.272}, "cations": {"Hf": {"anions_around": 6.095, "median_bond_angstrom": 2.085}, "Sc": {"anions_around": 5.714, "median_bond_angstrom": 2.092}}, "largest_force_left_ev_angstrom": 0.056, "structure_from_learned_potential": {"lattice_angstrom": [[10.907, 0.0, 0.0], [0.0, 10.907, 0.0], [0.0, 0.0, 10.907]], "sites_fractional": [["Hf", 0.8045, 0.565, 0.6536], ["Hf", 0.785, 0.0929, 0.623], ["Hf", 0.9567, 0.5346, 0.3847], ["Sc", 0.2714, 0.5901, 0.4104], ["Sc", 0.4801, 0.0729, 0.3386], ["O", 0.8919, 0.8094, 0.61], ["O", 0.6806, 0.6698, 0.2132], ["Hf", 0.6106, 0.1708, 0.0996], ["O", 0.7601, 0.0651, 0.0621], ["O", 0.1541, 0.7388, 0.8053], ["O", 0.8657, 0.2519, 0.8939], ["O", 0.6343, 0.4334, 0.2569], ["O", 0.8814, 0.5279, 0.1218], ["Hf", 0.2944, 0.2535, 0.5581], ["O", 0.5603, 0.4193, 0.4696], ["O", 0.4554, 0.2102, 0.4666], ["O", 0.9245, 0.6567, 0.7827], ["O", 0.0815, 0.1577, 0.8931], ["Sc", 0.1155, 0.0369, 0.6532], ["O", 0.1817, 0.2676, 0.1789], ["Sc", 0.5949, 0.6888, 0.8737], ["O", 0.2524, 0.5489, 0.0912], ["Hf", 0.3316, 0.7924, 0.7858], ["O", 0.5658, 0.0073, 0.1929], ["Sc", 0.4701, 0.5338, 0.646], ["O", 0.8698, 0.4102, 0.7269], ["Sc", 0.5542, 0.2794, 0.6221], ["Hf", 0.544, 0.8303, 0.5818], ["O", 0.8131, 0.9028, 0.2496], ["O", 0.4808, 0.6558, 0.5113], ["O", 0.3568, 0.8461, 0.6113], ["O", 0.7583, 0.5376, 0.915], ["O", 0.7207, 0.2416, 0.5369], ["O", 0.0345, 0.0671, 0.3311], ["O", 0.2182, 0.6265, 0.5777], ["Sc", 0.6058, 0.6097, 0.376], ["Hf", 0.0712, 0.7123, 0.6438], ["O", 0.3168, 0.807, 0.9772], ["O", 0.9573, 0.1332, 0.6724], ["O", 0.1196, 0.5531, 0.3119], ["Hf", 0.1519, 0.0878, 0.1948], ["O", 0.9499, 0.7199, 0.3418], ["O", 0.8286, 0.0231, 0.457], ["O", 0.6236, 0.9941, 0.6172], ["Hf", 0.1371, 0.8697, 0.9666], ["Hf", 0.1939, 0.3878, 0.0461], ["Sc", 0.5612, 0.0435, 0.798], ["Hf", 0.8675, 0.074, 0.2544], ["O", 0.0478, 0.7077, 0.0327], ["O", 0.2334, 0.0806, 0.5135], ["Hf", 0.447, 0.3727, 0.3316], ["O", 0.222, 0.968, 0.797], ["O", 0.7251, 0.1979, 0.2693], ["O", 0.4157, 0.1402, 0.7273], ["O", 0.7253, 0.7917, 0.9585], ["O", 0.9821, 0.098, 0.1076], ["Sc", 0.675, 0.8446, 0.1339], ["Sc", 0.4032, 0.9546, 0.0917], ["O", 0.1197, 0.8733, 0.5601], ["O", 0.5135, 0.8603, 0.7961], ["O", 0.2431, 0.7621, 0.3362], ["O", 0.3153, 0.0154, 0.2733], ["O", 0.5401, 0.5766, 0.0149], ["O", 0.768, 0.5366, 0.4622], ["Hf", 0.7266, 0.3587, 0.8458], ["Sc", 0.0155, 0.2902, 0.7834], ["Hf", 0.6963, 0.5191, 0.1032], ["O", 0.7732, 0.008, 0.8014], ["O", 0.1804, 0.2302, 0.7017], ["O", 0.6825, 0.7063, 0.7059], ["O", 0.3955, 0.3717, 0.6566], ["O", 0.9775, 0.5652, 0.5627], ["O", 0.4287, 0.6359, 0.7879], ["O", 0.4653, 0.9193, 0.4337], ["O", 0.6353, 0.4556, 0.7021], ["O", 0.6549, 0.2087, 0.7605], ["O", 0.9111, 0.3616, 0.3582], ["Hf", 0.9493, 0.5753, 0.9567], ["Hf", 0.277, 0.9055, 0.4488], ["Hf", 0.2775, 0.1474, 0.863], ["Sc", 0.8253, 0.8286, 0.7987], ["O", 0.6583, 0.3351, 0.0204], ["O", 0.6746, 0.7778, 0.4504], ["O", 0.058, 0.4322, 0.923], ["O", 0.4258, 0.5549, 0.2857], ["O", 0.2469, 0.0416, 0.0232], ["O", 0.9744, 0.9135, 0.8852], ["Hf", 0.9048, 0.0802, 0.9393], ["Hf", 0.8402, 0.8405, 0.4321], ["O", 0.474, 0.2325, 0.2173], ["Hf", 0.7369, 0.3435, 0.3874], ["O", 0.4945, 0.0832, 0.9731], ["Sc", 0.0945, 0.7243, 0.219], ["Sc", 0.4038, 0.6448, 0.1109], ["O", 0.3101, 0.3074, 0.941], ["O", 0.2872, 0.3869, 0.4265], ["O", 0.1229, 0.8928, 0.1505], ["O", 0.4953, 0.8021, 0.1234]]}, "structure_after_r2scan": {"lattice_angstrom": [[11.395, -0.191, 0.027], [-0.191, 11.091, -0.222], [0.027, -0.222, 10.302]], "sites_fractional": [["Hf", 0.814, 0.5653, 0.668], ["Hf", 0.7793, 0.1015, 0.6461], ["Hf", 0.9447, 0.5395, 0.359], ["Sc", 0.2706, 0.5758, 0.4094], ["Sc", 0.4859, 0.0719, 0.3344], ["O", 0.9054, 0.8235, 0.617], ["O", 0.6602, 0.6708, 0.223], ["Hf", 0.6203, 0.1646, 0.0954], ["O", 0.7768, 0.0853, 0.0723], ["O", 0.1457, 0.7514, 0.7958], ["O", 0.8514, 0.2245, 0.852], ["O", 0.6386, 0.4329, 0.2646], ["O", 0.8831, 0.547, 0.1571], ["Hf", 0.3041, 0.2465, 0.5669], ["O", 0.5657, 0.4236, 0.4841], ["O", 0.465, 0.2135, 0.4654], ["O", 0.9289, 0.6622, 0.7983], ["O", 0.0649, 0.1884, 0.9068], ["Sc", 0.0874, 0.0466, 0.574], ["O", 0.191, 0.2588, 0.1879], ["Sc", 0.575, 0.7198, 0.8921], ["O", 0.2822, 0.5219, 0.0946], ["Hf", 0.3213, 0.7594, 0.7521], ["O", 0.5723, 0.0004, 0.1856], ["Sc", 0.493, 0.5258, 0.6681], ["O", 0.8767, 0.4129, 0.7262], ["Sc", 0.5595, 0.2823, 0.6255], ["Hf", 0.5411, 0.8412, 0.571], ["O", 0.8137, 0.9083, 0.2489], ["O", 0.4914, 0.6582, 0.5392], ["O", 0.3562, 0.8649, 0.601], ["O", 0.785, 0.5195, 0.9309], ["O", 0.727, 0.2532, 0.5568], ["O", 0.0286, 0.0751, 0.3639], ["O", 0.2278, 0.6511, 0.5844], ["Sc", 0.61, 0.6027, 0.3959], ["Hf", 0.0642, 0.7294, 0.6259], ["O", 0.3096, 0.839, 0.934], ["O", 0.9529, 0.1433, 0.6455], ["O", 0.1136, 0.5574, 0.3188], ["Hf", 0.1514, 0.0869, 0.2175], ["O", 0.9502, 0.7282, 0.3441], ["O", 0.8202, 0.0217, 0.4693], ["O", 0.6132, 0.0098, 0.6126], ["Hf", 0.1325, 0.8697, 0.9629], ["Hf", 0.1928, 0.3744, 0.0459], ["Sc", 0.5175, 0.0483, 0.7811], ["Hf", 0.8651, 0.0798, 0.2697], ["O", 0.0709, 0.7021, 0.043], ["O", 0.2456, 0.0815, 0.4757], ["Hf", 0.4575, 0.3669, 0.3365], ["O", 0.1476, 0.9926, 0.7529], ["O", 0.7186, 0.191, 0.2861], ["O", 0.3789, 0.1334, 0.7152], ["O", 0.7222, 0.7949, 0.9771], ["O", 0.9912, 0.0973, 0.1269], ["Sc", 0.6636, 0.8417, 0.1518], ["Sc", 0.4002, 0.9512, 0.0697], ["O", 0.1227, 0.8647, 0.5031], ["O", 0.5056, 0.8547, 0.7756], ["O", 0.2736, 0.7414, 0.3132], ["O", 0.329, 0.0089, 0.2532], ["O", 0.5545, 0.5662, 0.0122], ["O", 0.7713, 0.5385, 0.4667], ["Hf", 0.7345, 0.3509, 0.8477], ["Sc", 0.0049, 0.2904, 0.7636], ["Hf", 0.6982, 0.5203, 0.1068], ["O", 0.7901, 0.9975, 0.8021], ["O", 0.1618, 0.2369, 0.6758], ["O", 0.6953, 0.6944, 0.733], ["O", 0.4092, 0.3687, 0.67], ["O", 0.9752, 0.5803, 0.5573], ["O", 0.4219, 0.6293, 0.8057], ["O", 0.4735, 0.9079, 0.4092], ["O", 0.6456, 0.4476, 0.7169], ["O", 0.6304, 0.2012, 0.7785], ["O", 0.9048, 0.362, 0.3552], ["Hf", 0.958, 0.5744, 0.9715], ["Hf", 0.2894, 0.8981, 0.4252], ["Hf", 0.2299, 0.1358, 0.8461], ["Sc", 0.8271, 0.823, 0.8159], ["O", 0.6735, 0.3318, 0.0306], ["O", 0.681, 0.7778, 0.4618], ["O", 0.0536, 0.435, 0.9369], ["O", 0.4376, 0.5478, 0.3026], ["O", 0.2294, 0.0405, 0.0131], ["O", 0.9654, 0.9088, 0.9231], ["Hf", 0.9133, 0.0811, 0.9465], ["Hf", 0.8393, 0.8429, 0.4349], ["O", 0.4876, 0.2273, 0.2126], ["Hf", 0.7397, 0.3451, 0.3966], ["O", 0.5, 0.0754, 0.972], ["Sc", 0.1035, 0.7352, 0.2353], ["Sc", 0.4213, 0.6249, 0.1255], ["O", 0.2908, 0.2957, 0.9244], ["O", 0.3023, 0.3847, 0.4331], ["O", 0.1292, 0.8981, 0.1683], ["O", 0.4927, 0.7929, 0.0726]]}, "run_times": ["r²SCAN and HSE06 on the channel's crystal in our DFT code (8 atoms): 44 s on 16 vCPUs (Intel Xeon).", "melt, quench and vibrations of the glass with PET-MAD, 6 runs (98 atoms): 1,134 to 1,281 s each on 4 vCPUs (Intel Xeon).", "r²SCAN relaxation of the glass in our DFT code, 6 runs (98 atoms): 154 to 332 s each on 16 vCPUs (AMD EPYC, Intel Xeon).", "levels of the glass in our DFT code, once with HSE06 and twice with dielectric-dependent PBE0, 6 runs (98 atoms): 350 to 711 s each on 16 vCPUs (AMD EPYC, Intel Xeon).", "melt and quench of the insulator on the channel with PET-MAD, 10 runs (230 atoms): 973 to 1,618 s each on 16 vCPUs (AMD EPYC).", "r²SCAN relaxation of the stack in our DFT code, 10 runs (230 atoms): 414 to 896 s each on 16 vCPUs (AMD EPYC, Intel Xeon)."]}